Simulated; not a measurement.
{"formula": "Ge0.875V0.125S", "space_group": "Pnma", "property": "random alloy", "of": {"alloy": "Ge1-xVxS", "x": 0.125}, "method": {"name": "r²SCAN+rVV10 on a special quasirandom cell of 64 atoms, at 0 K and without the entropy of mixing; the gap is HSE06's without spin–orbit coupling, from that cell's highest filled level to its lowest empty one", "program": "The DFT code, and icet 4.0 for the arrangement", "known_error": "In our tests on 44 magnetic insulators of 3d metals, HSE06 missed the measured gap, mostly an edge of absorption, by 0.7 eV on average, and was usually too wide."}, "notes": ["The gap is that of one small arrangement, whose outermost levels may lie on a few atoms, so it can differ in a larger cell.", "The cell's spins were started in the antiferromagnetic order that was found for VS. No other start was tried, so a lower state may exist, and a real alloy's spins may be disordered. The mixing energy is taken from each end member's own lowest state, which for GeS has no moments.", "Without a U, r²SCAN's gap in a compound with moments on an open d shell can be several times too narrow, or missing.", "r²SCAN+rVV10 can choose the wrong magnetic order for an end member, or give one to a crystal that really has none.", "The cell holds only 4 V atoms, so it is a rough stand-in for a random alloy.", "The distances are means over each shared site's 3 nearest atoms in the structure that is given, and leave out any bond that the cell has formed since."], "caution": "Some of these results are doubtful; see the notes after them.", "values": {"band_gap_eV": 1.58, "mixing_energy_meV_per_atom": 57.5, "interaction_parameter_eV_per_shared_site": 1.051, "formation_energy_eV_per_atom": -0.34, "net_spin_moment_μB_per_atom": 0.0, "mean_sizes_of_spin_moments_in_atomic_spheres_μB": {"V": 2.28}, "density_g_per_cm3": 4.21, "volume_Å3_per_atom": 20.12, "volume_above_vegards_law_percent": -1.2, "mean_lengths_of_the_given_structures_bonds_Å": {"Ge–S": 2.43, "V–S": 2.46}}, "structure": {"cell": {"a": 10.329, "b": 3.62, "c": 4.308}, "sites": [[{"Ge": 0.875, "V": 0.125}, "4c", 0.1191, 0.25, 0.1411], ["S", "4c", 0.3489, 0.25, 1.0055]], "relaxed_in": "r²SCAN+rVV10", "starting_structure": "one between the relaxed GeS and VS, both begun in the structure of GeS, which is a measured one from the Crystallography Open Database"}, "ground_state": {"method": "r²SCAN+rVV10", "program": "dft", "energy_above_hull_meV_per_atom": 102}, "notes_on_the_results": {"notes": ["The cell didn't keep the structure that is given, since its layers have bonded to each other (one V–S contact between them has closed from 3.18 to 2.51 Å), so its values are those of a distorted form.", "VS relaxes far from this structure, into space group Pmmn, and the mixing energy and Vegard's law are taken from that form.", "By a learned potential, VS would distort in this structure and gain 136 meV per atom. Its energy and volume leave that out, while the alloy's cell was free to distort, so the mixing energy may be too low, and the departure from Vegard's law may be the distortion's.", "Among measured and predicted phases the hull is of GeS2 (I-42d), Ge and V3S4 (C2/m), and lies 45 meV per atom below those end members.", "The search for the arrangement kept half of the V atoms on the sites of each direction of spin, as a random alloy has them on average.", "The structure is the supercell's average, in GeS's symmetry, and the atoms lie up to 0.71 Å from its sites. A learned potential took the relaxation's first steps, and DFT finished it.", "The formation energy is relative to diamond Ge, bcc V and orthorhombic S₈."]}, "run_times": {"this_property": ["r²SCAN+rVV10 single point (8 atoms, 60 k-points, spin-polarised): 9 s on 4 vCPUs (Intel Xeon 6975P-C).", "r²SCAN+rVV10 single point (64 atoms, 36 k-points, spin-polarised): 2.8 min on 16 vCPUs (Intel Xeon).", "r²SCAN+rVV10 relaxation, 2 runs (8 atoms): 16 s (60 k-points, 9 steps) and 24 s (240 k-points, 7 steps) on 4 vCPUs (Intel Xeon 6975P-C).", "r²SCAN+rVV10 relaxation (64 atoms, 18 k-points, spin-polarised, 8 steps): 13 min on 16 vCPUs (Intel Xeon).", "r²SCAN+rVV10 single point with band energies, 2 runs (8 atoms, 60 k-points): 5 s (bands at 14 k-points) and 10 s (bands at 100 k-points) on 4 vCPUs (Intel Xeon 6975P-C).", "r²SCAN+rVV10 single point with band energies, 3 runs (64 atoms, 36 k-points, spin-polarised): from 7.2 min (bands at 92 k-points) to 9.2 min (bands at 15 k-points) on 16 vCPUs, summing to 24 min.", "The learned potential PET-OMat, first guess at the structure, which DFT may not use (8 atoms): 12 s on 4 vCPUs (AMD EPYC).", "r²SCAN+rVV10 single point, 30 runs (8 atoms): from 6 s (240 k-points, light settings) to 20 s (120 k-points, spin-polarised, light settings) on 4 vCPUs (AMD EPYC), summing to 6.5 min.", "r²SCAN+rVV10 single point, 38 runs (spin-polarised): from 6 s (8 atoms, 240 k-points, light settings) to 12 s (16 atoms, 135 k-points, light settings) on 16 vCPUs, summing to 5.3 min.", "r²SCAN+rVV10 relaxation, 31 runs (spin-polarised): from 7 s (8 atoms, 120 k-points, 2 steps) to 30 s (8 atoms, 672 k-points, 5 steps) on 16 vCPUs (AMD EPYC), summing to 7.9 min.", "r²SCAN+rVV10 single point with band energies, 3 runs (8 atoms, 320 k-points, spin-polarised): from 6 s (bands at 10 k-points) to 11 s (bands at 193 k-points) on 16 vCPUs (AMD EPYC), summing to 24 s.", "The learned potential PET-OMat, relaxations of the shaken end members, with the choice of their supercell (64 atoms): 2.2 min on 4 vCPUs (AMD EPYC).", "icet and the learned potential PET-OMat, search for a special quasirandom structure, and its relaxation to start DFT from, 2 runs (64 atoms): 2.3 to 2.4 min each on 4 vCPUs (AMD EPYC).", "r²SCAN+rVV10 relaxation, unconverged (64 atoms, 18 k-points, spin-polarised, 6 steps): 13 min on 16 vCPUs (Intel Xeon).", "HSE06 single point with band energies (64 atoms, 8 k-points, bands at 3 k-points, spin-polarised): 21 min on 32 vCPUs (Intel Xeon).", "Together these used 30 vCPU-hours.", "Its runs, timed or not, include those on its pure end members."]}}